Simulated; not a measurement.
{"formula": "Rb2BiF6", "space_group": "P2_1/c", "property": "electric field gradients and quadrupole couplings", "method": {"name": "r²SCAN", "program": "dft", "known_error": "In our tests on 74 crystals, none a known magnet or with a U, 83 quadrupole couplings lay typically 10% from the measured ones, but small ones can be far off, and in four salts with nearly degenerate d orbitals Fe's Mössbauer splittings were mostly 1.6 to 3 times too large."}, "notes": ["The gradients are for atoms at rest. Vzz is the tensor's principal value of largest size. A coupling is the size of eQVzz/h, for the isotope's tabulated quadrupole moment Q (Stone, IAEA, INDC(NDS)-0833, 2021, and for Bi arXiv:2503.19488). A site's number counts its element's sites in the structure's order. The gradients are calculated with harder PAW data than usual, which can change the gradients at elements other than Bi by about a tenth.", "Spin–orbit coupling is left out, which can move the gradients at and beside Bi. In our tests it moved some heavy elements' by next to nothing, and Bi's in Bi₂Se₃ by over half.", "The gradients are those of the magnetic state, whose order, uneven filling of the orbitals or slight distortion can give a site a gradient or an asymmetry that the structure's symmetry forbids. Where it makes a site's atoms differ, the largest is given. An NQR line leaves out the hyperfine field of that order, which would split it.", "The remaining notes are on the crystal's structure and ground state.", "r²SCAN can choose the wrong magnetic order, or give one to a crystal that really has none."], "caution": "The crystal's structure or ground state is in some doubt; see the notes after the results.", "values": {"sites": {"Rb": {"Vzz_1e21_V_per_m2": 4.22, "asymmetry": 0.74, "isotope": "87Rb", "quadrupole_coupling_size_MHz": 13.6, "highest_NQR_line_MHz": 7.42}, "Bi": {"Vzz_1e21_V_per_m2": 4.28, "asymmetry": 0.64, "Vzz_axis": "at 71° to its shortest bond (to F)", "isotope": "209Bi", "quadrupole_coupling_size_MHz": 43.7, "highest_NQR_line_MHz": 7.03}, "F1": {"Vzz_1e21_V_per_m2": 11.3, "asymmetry": 0.14}, "F2": {"Vzz_1e21_V_per_m2": 11.8, "asymmetry": 0.15}, "F3": {"Vzz_1e21_V_per_m2": 10.5, "asymmetry": 0.07}}}, "structure": {"cell": {"a": 6.306, "b": 8.071, "c": 8.171, "beta": 118.14}, "sites": [["Rb", "4e", 0.3169, 0.0643, 0.6791], ["Bi", "2a", 0, 0, 0], ["F", "4e", 0.1272, 0.0415, 0.2892], ["F", "4e", 0.1905, 0.7293, 0.5644], ["F", "4e", 0.3172, 0.1208, 0.0264]], "relaxed_in": "r²SCAN", "starting_structure": "a calculated one from the Alexandria database"}, "ground_state": {"method": "r²SCAN", "program": "dft", "energy_above_hull_meV_per_atom": 65, "magnetic_order": "ferromagnetic", "kind_of_order_is_decided_in_this_method": false}, "notes_on_the_results": {"notes": ["By Löwdin's projections, Bi's p orbital along the axis of Vzz holds 0.45 electrons, and the two across it 0.45 each on average. These counts move charge from anions to cations, so they compare only between sites with like neighbours, and to about 0.03 electron. In our tests an imbalance of under 0.2 electron followed the gradient poorly.", "The remaining notes are on the crystal's structure and ground state.", "The magnetic order is undecided, since a rougher run with opposed spins, which are slight within the atomic spheres, ended near or below parallel spins and wasn't followed up.", "In r²SCAN, a gap as narrow as this crystal's is often half the real one, or less.", "By the formula's charges, its Bi has a partly filled s shell, so in the real crystal those ions may split into two valences, and have no moments. In our tests the lowest forms of BaBiO₃, SrBiO₃ and BiO₂ had two Bi sites and no moments."]}, "run_times": {"this_property": ["r²SCAN single point with electric field gradients (18 atoms, 120 k-points, spin-polarised, 800 eV cutoff): 33 s on 16 vCPUs (AMD EPYC).", "r²SCAN single point (18 atoms, 120 k-points, spin-polarised): 22 s on 16 vCPUs (AMD EPYC).", "Together these used 15 vCPU-minutes."]}}